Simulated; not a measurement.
{"title": "Diffusion of Ga through ordered Ti₂CN, by Ti vacancies", "series": ["Ga in conducting nitrides, on a metal's site", "Guests in ordered Ti₂CN, on the Ti site"], "method": "Plane-wave PAW DFT in our DFT code, in a neutral periodic cell of the ideal crystal, of fixed size, at 0 K, with no zero-point energy or spin–orbit coupling. The learned potential PET-OMat-S 1.0 proposed starting structures, and gives none of the values. r²SCAN relaxed them with quicker settings: a 2×2×2 k-mesh, a smearing of 0.2 eV, coarser grids, larger cores for a host's late metals, and plane waves that fade out around 390 eV. r²SCAN's energies are single points at those structures, on a 6×6×6 mesh (interpolated from a coarser one) with that cutoff at 510 eV and a search for lower electronic and magnetic states, and are extrapolated from a smearing of 0.1 eV to none. PBEsol, RPBE and optB86b-vdW gave single points on the coarse mesh, with spin only where r²SCAN has moments and with those structures stretched to each one's own lattice, and take r²SCAN's correction for the mesh.", "search": "The potential found 26 forms and tried 107 paths between them. r²SCAN then made 16 relaxations, screened the saddles that could matter by single points, and made 17 climbing-image elastic bands, from bent starts. No saddle's vibrations were calculated. The search allows one vacancy, within 5.4 Å of the guest, and at most one host atom on a wrong site, so it leaves out clusters of vacancies. This is diffusion through the perfect lattice, while in a real film grain boundaries are often much faster.", "definitions": "The migration barrier is the highest saddle of the lowest path found on which the guest can travel without end, over the defect's lowest form. The pair has to travel as a whole, so the vacancy must also get round the guest, or leave it and come back. A binding energy is positive where the two attract. The activation energies are the highest saddle over the lone guest on its site, with and without the cost of making the vacancy, and hold at low temperature while few guests are paired. But where a vacancy costs less than the binding energy, most guests on these sites are paired in equilibrium, so the one with equilibrium vacancies counts from the pair, and equals the migration barrier. Clusters aren't allowed for. A guest that prefers another sort of site has to pay that difference too. A removed host atom joins its own pure element (hexagonal close-packed Ti; diamond; N₂ gas), so energies for different sites aren't for one equilibrium. A relaxation volume is by how much the defect would swell the crystal at a fixed shape (which the bulk modulus also assumes), and directions are on the conventional cell's three axes.", "known_errors": "Against measurements, the main method's activation energies with equilibrium vacancies, taken at a pure element's chemical potential or midway between the two and not at these records' narrower limits, were 51% off on average (2.25 eV, and at worst 101% too high, for Mo in MoSi₂) for 10 cases in TiC, ZrC, NbC, NiAl, MoSi₂, TiSi₂, CoSi₂ and TiN, and 9 were too high. That misses our mark for the values. The other functionals erred alike. The cell's size and the search's limits explain a part. The rest, which wasn't tested, is probably that real samples are off stoichiometry, and diffuse by clusters of defects or along boundaries. So diffusion in a real film may be many decades faster. The barrier wasn't checked apart from the other terms. In tests, a final mesh 1.6 times as dense moved 9 barriers by 0.01 eV on average (0.4% of their size, and 0.03 eV at most), and 21 vacancies' formation energies by 0.03 eV on average (1.4% of their size, and 0.13 eV at most). Cells of twice the size moved 14 barriers by 0.09 eV on average (3.0% of their size, and 0.39 eV at most), and 12 vacancies' formation energies by 0.07 eV on average (2.3% of their size, and 0.29 eV at most). VASP in our DFT code's place moved 7 barriers by 0.01 eV on average (0.3% of their size, and 0.02 eV at most), and 4 vacancies' formation energies by 0.01 eV on average (0.3% of their size, and 0.02 eV at most). The search can miss a lower path or form. Of 53 routes that a test searched again, twice as hard and with other potentials, 4 ended with a saddle or a resting form over 0.1 eV lower, and 2 with one that much higher, by up to 23% of the barrier. Binding energies are less sure in proportion. The denser mesh moved 7 of them by 0.03 eV on average (9% of their size, and 0.06 eV at most), and the larger cells moved 10 by 0.04 eV (10%, and 0.14 eV at most).", "host": {"name": "ordered Ti₂CN", "structure": "rock salt with C and N in the γ-LiFeO₂ order, as a model of the random alloy", "space_group": "I4_1/amd (141)", "r²SCAN lattice constants, Å": [4.272, 4.272, 8.582], "r²SCAN bulk modulus, GPa": 280, "supercell": "128 sites, at least 12.08 Å from their images", "formation energy, eV per atom": {"r²SCAN": -1.54, "PBEsol": -1.47, "RPBE": -1.24, "optB86b-vdW": -1.49}, "r²SCAN mean Bader charges, e": {"Ti": 1.83, "C": -1.9, "N": -1.76}}, "values": {"migration barrier, eV": {"r²SCAN": 4.1, "PBEsol": 4.2, "RPBE": 3.81, "optB86b-vdW": 4.1}, "vacancy's formation energy, eV": {"against pure Ti": {"r²SCAN": 5.65, "PBEsol": 6.03, "RPBE": 5.2, "optB86b-vdW": 5.8}}, "activation energy with equilibrium vacancies, eV": {"against pure Ti": {"r²SCAN": 9.67, "PBEsol": 10.17, "RPBE": 8.92, "optB86b-vdW": 9.83}}, "binding energy of the lowest pair, eV": {"r²SCAN": 0.09, "PBEsol": 0.06, "RPBE": 0.1, "optB86b-vdW": 0.07}, "activation energy at a fixed concentration of vacancies, eV": {"r²SCAN": 4.02, "PBEsol": 4.14, "RPBE": 3.72, "optB86b-vdW": 4.03}, "r²SCAN binding energy of a pair 5.25 Å apart, partly with the quicker settings, eV": 0.0, "the path's highest hop that moves the guest": {"in which": "the guest moves 2.64 Å", "its top over the lowest pair, eV": {"r²SCAN": 1.35, "PBEsol": 1.35, "RPBE": 1.25, "optB86b-vdW": 1.31}}, "directions": "That barrier is for travel in all three dimensions.", "agreement": "r²SCAN, PBEsol, RPBE and optB86b-vdW put the migration barrier from 3.81 to 4.20 eV, a spread of 10% of r²SCAN's value."}, "rates": {"about": "Each is log₁₀ of a rate in s⁻¹, as ν exp(−E/kT) with that functional's energy. ν is 6.8 THz, the frequency in a sine-shaped well of the limiting hop's r²SCAN height, length and mass. That leaves out the entropy and the number of equivalent hops, which can add two or more decades, and an error of 0.1 eV is 0.75 decades at 400 °C.", "one pair's passages over the highest saddle": {"100 °C": {"r²SCAN": -42.6, "PBEsol": -43.9, "RPBE": -38.7, "optB86b-vdW": -42.6}, "400 °C": {"r²SCAN": -17.9, "PBEsol": -18.6, "RPBE": -15.7, "optB86b-vdW": -17.9}, "800 °C": {"r²SCAN": -6.4, "PBEsol": -6.9, "RPBE": -5.1, "optB86b-vdW": -6.4}}}, "the lowest form, in r²SCAN": {"form": "The guest is on a site of Ti, 0.05 Å from its centre. Empty site: Ti (4.3 Å from the guest).", "guest's nearest atoms' distances, Å": {"C": [2.06, 2.11, 2.13], "N": [2.19, 2.19, 2.26]}, "guest's Bader charge, e": 1.54, "guest's Bader volume, Å³": 8.1, "guest's moment, μB": 0.0, "relaxation volume, Å³": -0.7, "atoms around the guest (x y z from it, Å)": "C 0.00 -2.05 -0.08; C 0.00 2.11 -0.08; C 0.00 0.00 2.13; N 2.19 0.01 -0.08; N -2.19 0.01 -0.08; N 0.00 0.01 -2.26; Ti 0.00 -2.17 1.98; Ti 0.00 2.13 2.04; Ti 2.14 -0.01 2.09; Ti -2.14 -0.01 2.09; Ti 2.14 2.12 -0.10; Ti -2.14 2.12 -0.10; Ti 2.10 -2.19 -0.09; Ti -2.11 -2.19 -0.09; Ti 0.00 2.12 -2.20; Ti 0.00 -2.18 -2.16; Ti 2.13 -0.01 -2.24; Ti -2.13 -0.01 -2.24"}, "the highest saddle, in r²SCAN": {"on a hop in which": "an atom of Ti moves 2.9 Å", "that atom's nearest atoms' distances, Å": {"N": [1.84, 2.27], "C": [1.91, 2.07]}, "guest's nearest atoms' distances, Å": {"C": [1.96, 2.05, 2.15], "N": [2.08, 2.27], "Ti": [2.51]}, "guest's Bader charge, e": 1.39, "guest's Bader volume, Å³": 8.3, "guest's moment, μB": 0.0, "relaxation volume, Å³": 6.1, "atoms around the guest (x y z from it, Å)": "C -0.12 -0.11 1.96; C -0.12 2.03 -0.30; N 2.06 -0.10 -0.30; C -0.21 -2.12 -0.30; N -2.23 -0.21 -0.32; Ti -1.01 -1.19 -1.97; N 0.10 0.12 -2.63; Ti -0.13 2.05 1.86; Ti 2.04 -0.12 1.92; Ti 2.03 2.04 -0.33; Ti -0.12 -2.26 1.84; Ti -2.28 -0.13 1.87; Ti 1.99 -2.22 -0.40; Ti -2.25 1.97 -0.38; Ti -0.14 2.06 -2.46; Ti 2.05 -0.12 -2.50; Ti -2.41 -2.37 -0.19; N 2.01 2.02 1.86"}, "path": {"about": "Energies here are r²SCAN's with the quicker settings, over form A, which is the lowest with the final ones. These hops can be repeated without end, and each round advances the guest by 2.14 Å along [0 1 0] on average.", "forms": {"A": {"energy, eV": 0.0, "form": "The guest is on a site of Ti, 0.05 Å from its centre. Empty site: Ti (4.3 Å from the guest)."}, "B": {"energy, eV": -0.02, "form": "The guest is on a site of Ti, 0.3 Å from its centre. Empty site: Ti (2.7 Å from the guest)."}, "C": {"energy, eV": 0.17, "form": "The guest is on a site of Ti, 0.12 Å from its centre. Empty site: Ti (2.9 Å from the guest)."}, "D": {"energy, eV": 0.14, "form": "The guest is on a site of Ti, 0.21 Å from its centre. Empty site: Ti (2.9 Å from the guest)."}}, "hops": [{"from": "B", "to": "C", "in which": "the guest moves 2.61 Å", "top, eV": 1.38}, {"from": "C", "to": "D", "in which": "an atom of Ti moves 2.9 Å", "top, eV": 4.05}, {"from": "D", "to": "D", "in which": "the guest moves 2.64 Å", "top, eV": 1.33}, {"from": "D", "to": "C", "in which": "an atom of Ti moves 2.9 Å", "top, eV": 4.05}, {"from": "C", "to": "B", "in which": "the guest moves 2.61 Å", "top, eV": 1.38}]}, "run_times": ["r²SCAN relaxation of the perfect supercell, in our DFT code (128 atoms): 63 s on 16 vCPUs (AMD EPYC).", "r²SCAN single points at the full cutoff, on the fine mesh with a search for lower electronic states, and on the coarse mesh, in our DFT code, 2 runs (127 to 128 atoms): 909 to 1,407 s each on 16 vCPUs (AMD EPYC).", "single points in PBEsol, RPBE, optB86b-vdW, in our DFT code, 2 runs (127 to 128 atoms): 143 to 156 s each on 8 vCPUs (AMD EPYC).", "relaxations of a reference crystal or molecule in each functional, in our DFT code, 10 runs (2 to 8 atoms): 5 to 119 s each on 8 vCPUs (AMD EPYC).", "a search for forms and paths with the learned potential PET-OMat-S 1.0, which only proposes structures (127 atoms): 1,125 s on 8 vCPUs (AMD EPYC).", "a stretch of the search for the lowest path, which is many r²SCAN relaxations and elastic bands, in our DFT code (127 atoms): 363 s on one H100.", "r²SCAN single points at the full cutoff, on the fine mesh with a search for lower electronic states, and on the coarse mesh, in our DFT code, 7 runs (127 to 128 atoms): 38 to 56 s each on one H100.", "single points in PBEsol, RPBE, optB86b-vdW, in our DFT code, 2 runs (127 to 128 atoms): 11 to 51 s each on one H100.", "a search for single sites' forms with the learned potential PET-OMat-S 1.0, which only proposes structures, 2 runs (127 to 128 atoms): 63 to 212 s each on 4 vCPUs (AMD EPYC, Intel Xeon).", "r²SCAN relaxations of one site, in our DFT code, 2 runs (127 to 128 atoms): 74 to 420 s each on 8 vCPUs (AMD EPYC, AMD EPYC 9755)."]}